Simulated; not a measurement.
{"formula": "LiInSe2", "space_group": "Pna2_1", "property": "Bader charges", "method": {"name": "r²SCAN+rVV10, with Bader's analysis of the density", "program": "our DFT code", "known_error": "In our tests on over 100 crystals, our DFT code's and VASP's mean charges of an element differed by 0.01 e in the median, and by about 0.3 e at most, in perchlorates, where our DFT code's match a calculation with all the electrons."}, "notes": ["A Bader charge is not an oxidation state: in a salt it's usually smaller, and in an alloy it also counts how the atoms share the space.", "Our own script averages the atoms' charges, and gives any maximum of the density on a bond between two like atoms of a non-metal or metalloid to those atoms.", "The remaining notes are on the crystal's structure and ground state.", "The gap in r²SCAN+rVV10 is typically 20 to 30% too narrow, by our tests."], "values": {"mean_charges_e": {"Li": 0.88, "In": 1.17, "Se": -1.02}, "mean_basin_volumes_Å3": {"Li": 3.8, "In": 20.8, "Se": 39.5}}, "structure": {"cell": {"a": 7.22, "b": 8.419, "c": 6.824}, "sites": [["Li", "4a", 0.0872, 0.1233, 0], ["In", "4a", 0.0802, 0.6257, 0.0019], ["Se", "4a", 0.0811, 0.6307, 0.3823], ["Se", "4a", 0.0824, 0.121, 0.3722]], "relaxed_in": "r²SCAN+rVV10", "starting_structure": "a calculated one from the Materials Project"}, "ground_state": {"method": "r²SCAN+rVV10", "program": "our DFT code", "energy_above_hull_meV_per_atom": 0, "magnetic_order": "none"}, "run_times": {"this_property": ["Our DFT code, r²SCAN+rVV10 single point with Bader charges (16 atoms, 96 k-points): 20 s on 16 vCPUs (AMD EPYC)."]}}